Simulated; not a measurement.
{"material": "amorphous SiO₂/largely crystalline HfO₂ with an oxide layer of 50% Sr and 50% Ti", "family": "dipole layers between amorphous silica and largely crystalline hafnia", "design": {"dopant": "Sr", "codopant": "Ti", "share": 50}, "added_cations_1e14_per_cm2": {"Sr": 3.63, "Ti": 3.63}, "method": "Learned potentials made this structure. NEP89 quenched the two films, and PET-MAD relaxed them, and then, with every mass set to 25 u, melted the middle of the stack at 5000 K, held it at 3200 K for 4.5 ps, cooled it to 1400 K in 9 ps and then to 100 K, and relaxed it. r²SCAN at 500 eV (PAW, Γ point, dipole correction) then relaxed it for up to 12 steps, towards 0.12 eV/Å. Atoms tagged 0 stayed where the potentials put them, and those tagged 2 moved as one body. The undoped stacks' and crystalline oxides' values were calculated beforehand in the DFT code, with the same PAW files. A threshold shift is the vacuum step of a blank, which is the same stack with a layer of HfO₂, less this stack's.", "check_against_measurements": "This method missed its check: for six elements, differences between mean shifts were 0.32 V off, where 0.25 was allowed and predicting no change gives 0.44. That supports a large change's direction, and not its size. The other quantities are unchecked. Measured with Sr alone, in other stacks: the most negative of five caps of unknown dose (Kirsch et al., Applied Physics Letters, 2008), whose shifts were 0.25 to 0.6 V in size (Sivasubramani et al., VLSI Symposium 2007). Measured with Ti alone, in other stacks: about +0.25 V for 1 nm of its oxide (Maeng et al., Applied Physics Letters 96, 082905, 2010).", "limits": "There is no silicon channel, gate metal or fixed charge, and the layer was put at the interface by hand. The potentials have no explicit long-range electrostatics. PET-MAD's energies favour large dipoles more than r²SCAN's do, so it probably exaggerates differences between layers. The slab's free faces can set its gap. The melt's height is fixed by an assumed volume for each oxide, which the added thickness mostly repeats.", "note": "This is one small glass. Its step scatters from glass to glass by 0.6 to 1.2 V, depending on the layer, so only the mean of many is a prediction. A state's shares are as the DFT code divides it among the atoms, and another division would give other shares.", "zero_of_the_shifts": "The blank only adds HfO₂ to HfO₂, which should shift nothing, yet its vacuum step lies 0.26 ± 0.05 V from that of the stack with no layer, for an unknown cause. So the zero of these shifts is unsure by about that much, and those from the blank were mostly more negative than the measured ones.", "threshold_shift_of_all_cells_V": {"mean": -0.597, "standard_error": 0.075, "cells": 128, "mean_from_the_stack_with_no_layer": -0.332}, "r2SCAN": {"vacuum_step_hafnia_less_silica_eV": -0.873, "slab_gap_eV": 3.494, "highest_filled_state_shares": {"O": 0.94, "Si": 0.01, "Hf": 0.02, "Ti": 0.03, "Sr": 0.0}, "lowest_empty_state_shares": {"O": 0.22, "Si": 0.01, "Hf": 0.03, "Ti": 0.74, "Sr": 0.0}, "threshold_shift_V": -0.143, "largest_force_left_eV_per_angstrom": 0.087, "dopants": {"Sr": {"effective_coordination_number": 4.68, "oxygen_bond_angstrom": 2.477, "share_of_its_oxygens_on_Si": 0.71, "share_of_its_oxygens_on_Hf": 0.18}, "Ti": {"effective_coordination_number": 3.53, "oxygen_bond_angstrom": 1.833, "share_of_its_oxygens_on_Si": 0.38, "share_of_its_oxygens_on_Hf": 0.38}}, "Si_O_Si_bridges": 42, "oxygens_on_one_Si": 12, "O_O_bonds": 0}, "structure_from_the_learned_potentials": {"cell_angstrom": [10.5, 10.5, 29.0], "elements": "O Si O O O Si Si Si Si O O Si O O O O Si O O O O O O Si O Si O O O O O Si O O O O Si O O Si O O Si O Si Si O O O Si Si Si Si O Si Si O Si O O O Si Si O O O O O O O O O O Hf O O O Hf Hf Hf O O O Hf O O O O Hf Hf Hf Hf O Hf Hf O O O O O Hf Hf O O O Hf Hf Hf O O O O O O O Hf O O O O O O O Hf O O Hf Hf Hf O O Hf O O O O Hf O O O O O O Hf Ti Sr O Sr O O O O Sr O O Ti Ti O O O Ti O Sr O", "tags": "10011101111111000001100011010111011110101011100001010001110100000111000122221112212121111111212211222121222122221112111221121212211122112211221211111111111111111111", "positions_angstrom": [[6.975, 8.886, 18.44], [4.524, 10.298, 5.808], [1.972, 4.996, 6.354], [3.156, 10.436, 9.725], [1.685, 5.012, 10.313], [6.621, 4.358, 13.645], [3.104, 3.962, 6.925], [10.0, 7.53, 15.696], [5.904, 9.223, 11.124], [1.053, 8.83, 9.858], [9.969, 4.048, 11.155], [1.772, 10.088, 10.57], [6.813, 4.982, 15.132], [8.909, 0.254, 9.772], [4.598, 0.019, 7.446], [3.506, 0.895, 5.145], [0.924, 6.164, 6.82], [7.426, 4.479, 6.202], [9.435, 8.549, 8.518], [6.0, 2.893, 13.721], [4.818, 10.148, 11.891], [1.912, 10.171, 6.75], [0.801, 6.593, 8.389], [9.848, 1.529, 6.153], [1.04, 7.344, 16.223], [8.614, 3.382, 11.71], [3.828, 8.836, 5.584], [9.626, 9.983, 12.44], [4.62, 3.964, 6.258], [3.294, 0.993, 13.433], [6.923, 5.881, 10.227], [0.069, 7.682, 9.337], [3.237, 8.404, 8.103], [8.666, 1.787, 11.966], [8.108, 4.246, 12.959], [4.256, 5.879, 10.508], [3.513, 10.016, 12.856], [7.57, 10.186, 7.402], [3.595, 3.337, 10.844], [2.565, 8.672, 6.628], [0.973, 0.896, 10.86], [9.697, 3.078, 6.559], [8.712, 0.268, 11.373], [5.852, 7.722, 11.672], [5.668, 6.169, 11.249], [2.15, 1.126, 6.028], [9.974, 0.565, 7.466], [9.91, 5.659, 6.436], [6.497, 2.114, 6.789], [7.305, 4.544, 9.407], [7.138, 0.727, 6.218], [10.058, 10.114, 14.022], [8.919, 4.444, 6.907], [8.658, 4.427, 8.526], [4.135, 9.626, 8.731], [0.415, 5.434, 11.232], [5.482, 9.218, 9.553], [3.237, 4.654, 10.016], [6.092, 4.233, 8.404], [2.303, 9.361, 11.988], [2.488, 2.455, 6.924], [8.942, 10.105, 8.284], [6.124, 3.7, 6.86], [1.508, 7.546, 6.146], [8.492, 1.073, 5.373], [0.955, 5.621, 12.695], [7.218, 10.09, 11.448], [10.106, 6.721, 10.58], [3.309, 4.565, 8.39], [6.03, 0.002, 5.272], [0.724, 1.404, 5.296], [7.409, 3.39, 10.558], [3.516, 2.665, 22.037], [5.266, 3.782, 22.318], [0.02, 5.192, 21.836], [5.26, 5.153, 23.787], [8.663, 6.519, 20.089], [6.992, 0.017, 19.697], [7.126, 5.276, 19.631], [7.019, 1.199, 23.428], [7.017, 10.442, 21.846], [8.793, 9.3, 20.209], [1.765, 10.402, 23.8], [5.253, 2.626, 18.61], [7.014, 7.916, 22.029], [5.194, 9.285, 20.217], [5.29, 3.975, 20.186], [8.698, 1.254, 19.886], [1.714, 8.351, 17.944], [3.453, 0.186, 19.757], [10.4, 5.314, 19.732], [1.756, 2.725, 18.29], [3.505, 5.193, 21.836], [8.752, 2.649, 18.422], [8.77, 3.78, 22.321], [8.763, 5.155, 23.788], [3.546, 1.55, 18.189], [6.93, 3.841, 18.146], [8.772, 10.403, 23.798], [5.267, 10.403, 23.801], [5.264, 9.033, 22.328], [3.621, 5.292, 19.666], [3.513, 10.441, 21.844], [1.999, 9.792, 16.39], [0.019, 2.666, 22.039], [3.51, 6.444, 23.422], [1.767, 3.783, 22.325], [0.013, 0.204, 19.712], [0.018, 10.443, 21.84], [0.013, 7.917, 22.032], [5.27, 2.346, 23.847], [1.759, 7.596, 23.851], [8.748, 3.936, 20.12], [5.465, 6.401, 19.531], [6.904, 1.346, 18.015], [3.518, 1.196, 23.428], [0.329, 6.962, 18.789], [8.037, 6.022, 17.765], [3.587, 3.996, 18.173], [1.769, 2.345, 23.855], [5.264, 7.593, 23.85], [3.098, 6.924, 18.678], [5.299, 1.272, 20.052], [7.012, 6.446, 23.417], [1.761, 9.361, 20.132], [7.009, 5.192, 21.832], [5.045, 8.054, 18.464], [8.765, 9.034, 22.324], [0.019, 1.194, 23.428], [10.444, 1.537, 18.012], [5.103, 7.793, 16.517], [8.896, 7.976, 18.578], [7.021, 2.666, 22.034], [8.76, 7.595, 23.848], [9.454, 6.012, 15.343], [1.779, 4.325, 20.096], [1.762, 9.034, 22.325], [3.512, 7.916, 22.038], [4.456, 0.381, 15.815], [8.916, 8.232, 16.593], [1.763, 5.154, 23.798], [8.768, 2.346, 23.854], [0.001, 3.029, 14.124], [0.013, 6.447, 23.421], [5.079, 9.176, 15.33], [1.582, 2.613, 12.311], [0.933, 0.471, 14.287], [6.864, 1.324, 15.417], [10.462, 9.374, 18.254], [0.0, 4.019, 18.211], [10.228, 8.512, 14.368], [6.566, 9.578, 14.649], [1.908, 7.324, 13.851], [1.702, 1.454, 19.881], [8.809, 3.108, 16.299], [2.6, 0.637, 15.506], [8.254, 5.002, 16.245], [9.113, 0.584, 14.93], [5.75, 5.301, 12.616], [1.728, 2.184, 16.21], [10.354, 2.048, 15.442], [3.546, 9.374, 18.257], [5.334, 2.053, 11.637], [3.779, 8.867, 13.966]]}, "structure_after_r2SCAN": {"cell_angstrom": [10.5, 10.5, 29.0], "elements": "O Si O O O Si Si Si Si O O Si O O O O Si O O O O O O Si O Si O O O O O Si O O O O Si O O Si O O Si O Si Si O O O Si Si Si Si O Si Si O Si O O O Si Si O O O O O O O O O O Hf O O O Hf Hf Hf O O O Hf O O O O Hf Hf Hf Hf O Hf Hf O O O O O Hf Hf O O O Hf Hf Hf O O O O O O O Hf O O O O O O O Hf O O Hf Hf Hf O O Hf O O O O Hf O O O O O O Hf Ti Sr O Sr O O O O Sr O O Ti Ti O O O Ti O Sr O", "tags": "10011101111111000001100011010111011110101011100001010001110100000111000122221112212121111111212211222121222122221112111221121212211122112211221211111111111111111111", "positions_angstrom": [[6.773, 8.838, 18.473], [4.524, 10.298, 5.808], [1.972, 4.996, 6.354], [3.153, 10.46, 9.706], [1.66, 5.029, 10.302], [6.558, 4.337, 13.629], [3.104, 3.962, 6.925], [9.834, 7.51, 15.724], [5.855, 9.228, 11.17], [1.066, 8.853, 9.806], [9.932, 4.085, 11.171], [1.753, 10.12, 10.535], [6.713, 4.974, 15.116], [8.862, 0.237, 9.772], [4.598, 0.019, 7.446], [3.506, 0.895, 5.145], [0.924, 6.164, 6.82], [7.426, 4.479, 6.202], [9.435, 8.549, 8.518], [5.939, 2.87, 13.691], [4.751, 10.11, 11.96], [1.912, 10.171, 6.75], [0.801, 6.593, 8.389], [9.848, 1.529, 6.153], [0.859, 7.334, 16.297], [8.585, 3.39, 11.715], [3.828, 8.836, 5.584], [9.562, 9.954, 12.428], [4.62, 3.964, 6.258], [3.2, 1.043, 13.419], [6.914, 5.88, 10.225], [0.076, 7.693, 9.332], [3.237, 8.404, 8.103], [8.675, 1.795, 11.956], [8.056, 4.234, 12.968], [4.238, 5.896, 10.49], [3.403, 10.053, 12.878], [7.57, 10.186, 7.402], [3.554, 3.352, 10.844], [2.565, 8.672, 6.628], [0.938, 0.924, 10.806], [9.697, 3.078, 6.559], [8.666, 0.273, 11.372], [5.842, 7.716, 11.689], [5.649, 6.17, 11.237], [2.15, 1.126, 6.028], [9.974, 0.565, 7.466], [9.91, 5.659, 6.436], [6.497, 2.114, 6.789], [7.301, 4.541, 9.407], [7.138, 0.727, 6.218], [9.957, 10.084, 14.018], [8.919, 4.444, 6.907], [8.658, 4.427, 8.526], [4.135, 9.626, 8.731], [0.403, 5.456, 11.238], [5.454, 9.22, 9.588], [3.216, 4.671, 10.014], [6.092, 4.233, 8.404], [2.237, 9.401, 11.964], [2.488, 2.455, 6.924], [8.942, 10.105, 8.284], [6.124, 3.7, 6.86], [1.508, 7.546, 6.146], [8.492, 1.073, 5.373], [0.96, 5.622, 12.699], [7.143, 10.152, 11.47], [10.112, 6.749, 10.585], [3.309, 4.565, 8.39], [6.03, 0.002, 5.272], [0.724, 1.404, 5.296], [7.392, 3.386, 10.554], [3.306, 2.612, 22.068], [5.056, 3.729, 22.35], [-0.19, 5.139, 21.868], [5.05, 5.1, 23.818], [8.442, 6.471, 20.106], [6.791, -0.034, 19.727], [6.921, 5.211, 19.651], [6.809, 1.146, 23.459], [6.807, 10.389, 21.877], [8.592, 9.252, 20.236], [1.555, 10.35, 23.831], [5.045, 2.567, 18.634], [6.804, 7.863, 22.06], [4.992, 9.228, 20.251], [5.074, 3.911, 20.211], [8.482, 1.212, 19.927], [1.518, 8.316, 18.029], [3.249, 0.142, 19.795], [10.188, 5.263, 19.76], [1.548, 2.688, 18.36], [3.295, 5.14, 21.868], [8.546, 2.592, 18.453], [8.56, 3.728, 22.352], [8.553, 5.102, 23.82], [3.321, 1.505, 18.23], [6.72, 3.777, 18.168], [8.562, 10.35, 23.829], [5.057, 10.351, 23.832], [5.054, 8.981, 22.36], [3.424, 5.237, 19.693], [3.303, 10.388, 21.876], [1.849, 9.775, 16.433], [-0.191, 2.613, 22.07], [3.3, 6.391, 23.453], [1.557, 3.73, 22.356], [-0.202, 0.158, 19.752], [-0.192, 10.39, 21.872], [-0.197, 7.864, 22.063], [5.06, 2.293, 23.879], [1.549, 7.543, 23.883], [8.545, 3.883, 20.142], [5.264, 6.328, 19.53], [6.72, 1.282, 18.042], [3.308, 1.143, 23.459], [0.13, 6.922, 18.849], [7.884, 5.94, 17.786], [3.384, 3.959, 18.195], [1.559, 2.292, 23.886], [5.054, 7.54, 23.881], [2.902, 6.878, 18.728], [5.097, 1.217, 20.066], [6.802, 6.393, 23.448], [1.55, 9.301, 20.153], [6.799, 5.139, 21.864], [4.842, 8.006, 18.507], [8.555, 8.981, 22.356], [-0.191, 1.142, 23.46], [10.25, 1.494, 18.082], [4.888, 7.772, 16.556], [8.697, 7.927, 18.606], [6.811, 2.614, 22.065], [8.55, 7.543, 23.88], [9.346, 5.977, 15.349], [1.571, 4.258, 20.114], [1.552, 8.981, 22.356], [3.302, 7.864, 22.069], [4.317, 0.409, 15.856], [8.722, 8.171, 16.614], [1.553, 5.101, 23.83], [8.558, 2.293, 23.886], [-0.098, 3.02, 14.112], [-0.198, 6.395, 23.453], [4.913, 9.189, 15.399], [1.527, 2.639, 12.293], [0.832, 0.428, 14.296], [6.726, 1.311, 15.432], [10.255, 9.338, 18.278], [-0.206, 3.988, 18.225], [10.097, 8.487, 14.398], [6.398, 9.552, 14.688], [1.846, 7.263, 14.015], [1.498, 1.402, 19.942], [8.652, 3.057, 16.305], [2.445, 0.616, 15.556], [8.146, 4.968, 16.252], [8.987, 0.565, 14.884], [5.7, 5.282, 12.593], [1.535, 2.155, 16.249], [10.212, 2.041, 15.43], [3.355, 9.336, 18.302], [5.264, 2.02, 11.608], [3.59, 8.939, 14.038]]}, "run_times": ["melt and quench of 2 cells with the learned potential PET-MAD, 64 runs (164 atoms): 2,207 to 5,026 s each on 4 vCPUs (AMD EPYC, Intel Xeon).", "r²SCAN relaxation, 128 runs (164 atoms): 118 to 1,129 s each on 16 vCPUs (AMD EPYC, Intel Xeon).", "HSE06 single point, 4 runs (164 atoms): 443 to 894 s each on 16 vCPUs (AMD EPYC, Intel Xeon)."]}